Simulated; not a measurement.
{"formula": "CaLaAsS", "space_group": "R3m", "property": "large polarons", "method": {"name": "r²SCAN+rVV10, by Fröhlich's model and Feynman's solution of it, from the band masses, the Born charges and the vibrations at Γ, with the response to a field in r²SCAN", "program": "dft", "known_error": "In our tests on six simple semiconductors and halides, the electrons' coupling lay within 20% of the value that follows from measurements in five (listed by Devreese, arXiv:cond-mat/0004497) and was half of it in CuCl (whose measured phonon we took from memory), and holes, edges of d or f bands and compounds of Pb, Bi or Po weren't tested."}, "notes": ["Spin–orbit coupling is left out. Where an edge is made of the levels of As, other than s levels, it can change that carrier's mass severalfold, and the other values change with the mass.", "Masses are in electron masses, at the polar phonons' energy from each band edge, and α is the Fröhlich coupling. The model leaves out short-range forces, which can trap a carrier whatever its α.", "Here k is in the reciprocal vectors of the cell that is given."], "caution": "Some of these results are doubtful; see the notes after them.", "values": {"electron_frohlich_coupling": 0.951, "electron_polaron_binding_meV": 31, "electron_polaron_mass_m_e": 0.42, "hole_frohlich_coupling": 1.3, "hole_polaron_binding_meV": 42, "hole_polaron_mass_m_e": 0.98, "mean_longitudinal_polar_phonon_meV": 32}, "structure": {"cell": {"a": 4.251, "c": 20.374}, "sites": [["Ca", "3a", 0, 0, 0], ["La", "3a", 0, 0, 0.4983], ["As", "3a", 0, 0, 0.7497], ["S", "3a", 0, 0, 0.2511]], "relaxed_in": "r²SCAN+rVV10", "starting_structure": "a calculated one from the Alexandria database"}, "ground_state": {"method": "r²SCAN+rVV10", "program": "dft", "energy_above_hull_meV_per_atom": 94, "magnetic_order": "none"}, "notes_on_the_results": {"notes": ["ε∞ is 8.05 and ε₀ is 19.7, and 1/ε∞ − 1/ε₀, as a mean over directions, is 0.0734. The longitudinal polar modes that screen most lie between 27 and 34 meV.", "Electrons, at the zone-boundary point k = (0, 0.5, 1): the conductivity mass is 0.34, and α uses ⟨√m⟩² = 0.39. Summed over the polar modes, α is 0.95, and with a mean phonon of 32 meV the length √(ħ/2mω) is 17.6 Å. The polaron is bound by 30.6 meV, and its mass is 0.42. With the band's anisotropy, the coupling is taken to add to the polaron's mass as α = 1.11 would in a round band. By direction and band, the masses run from about 0.24 to 1.4 or more, so one mass stands for them only roughly.", "Holes, at Γ: the conductivity mass is 0.77, and α uses ⟨√m⟩² = 0.73, over 2 bands. Summed over the polar modes, α is 1.30, and with a mean phonon of 32 meV the length √(ħ/2mω) is 12.8 Å. The polaron is bound by 42.0 meV, and its mass is 0.98. By direction and band, the masses run from about 0.37 to 1.3 or more, so one mass stands for them only roughly.", "With so narrow a calculated gap, ε∞ and a light band's mass can be far off, and the polarons' values with them.", "The remaining notes are on the crystal's structure and ground state.", "At its size, the gap in r²SCAN+rVV10 is typically 20 to 40% too narrow, by our tests, and can be under half the real one."]}, "run_times": {"this_property": ["r²SCAN+rVV10 finite-difference Γ-point phonons with their ground state (4 atoms, 242 k-points): 24 s on 16 vCPUs (Intel Xeon).", "r²SCAN DFPT permittivity and Born charges with their ground state (4 atoms, 242 k-points, 512-point k-mesh for the density and further k-points of its own for the field's response): 1.9 min on 4 vCPUs (Intel Xeon).", "r²SCAN+rVV10 single point with band energies, 2 runs (4 atoms, 242 k-points): 13 s (bands at 56 k-points) and 17 s (bands at 98 k-points) on 4 vCPUs (Intel Xeon).", "Together these used 16 vCPU-minutes."]}}